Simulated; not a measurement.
{"formula": "RaIn2Po4", "space_group": "I422", "property": "spin–orbit splittings at the band edges", "method": {"name": "r²SCAN with spin–orbit coupling", "program": "dft", "known_error": "In our tests on 11 semiconductors with no atom heavier than tellurium, r²SCAN's split-off energies were typically 5% under the measured ones (in Carrier and Wei, arXiv:cond-mat/0403409), while its gaps are usually too narrow, and its spin splittings have had only one test against measurement (Sakano et al., arXiv:1205.3005)."}, "notes": ["The bands, and so the gap, were made self-consistent with spin–orbit coupling, with no atom moved.", "The ground state's gap with the coupling is from another run, whose band edges were sought in another way.", "Coordinates of k are in the reciprocal axes of the conventional cell.", "The remaining notes are on the crystal's structure and ground state.", "Nearly all the compounds of Po and Ra from which the hull is built are copies of like elements' compounds, so a missing competing phase is likelier than usual.", "Without spin–orbit coupling, the gap in r²SCAN+rVV10 of a compound of Pb, Bi or Po can be far wider than the real one, as it is in PbTe and Bi₂Te₃.", "With spin–orbit coupling a gap in r²SCAN+rVV10 is usually too narrow, so it needn't be nearer the real one than the gap without."], "caution": "Some of these results are doubtful; see the notes after them.", "structure": {"cell": {"a": 8.917, "c": 7.254}, "sites": [["Ra", "2a", 0, 0, 0], ["In", "4c", 0, 0.5, 0], ["Po", "8j", 0.3193, 0.8193, 0.25]], "relaxed_in": "r²SCAN+rVV10", "starting_structure": "a guess, made by putting other elements into another crystal's structure, with its cell estimated from like compounds, by learned potentials and a fit to DFT's volumes"}, "values": {"r²SCAN_gap_without_the_coupling_eV": 0.6, "r²SCAN_gap_with_the_coupling_eV": 0.06, "valence_top_at": "near k = (0.01, 0, 0)", "conduction_bottom_at": "near k = (1, 0, 0.01)", "valence_spin_splitting_meV": 1, "valence_spin_splitting_coefficient_α_eV_Å": 0.12, "conduction_spin_splitting_meV": 2, "conduction_spin_splitting_coefficient_α_eV_Å": 0.17}, "ground_state": {"method": "r²SCAN+rVV10", "program": "dft", "energy_above_hull_meV_per_atom": 9, "magnetic_order": "none"}, "notes_on_the_results": {"notes": ["In so narrow a gap the coupling may have inverted the bands, which this calculation doesn't check.", "r²SCAN's gap with the coupling, 0.06 eV, is well under HSE06's with spin–orbit coupling, 0.23, which can make the spin splittings many times too large.", "Without the coupling, the valence edge at Γ has three levels within 350 meV. With it, the second pair of levels there lies 244 meV lower than the first, and the third 1.32 eV lower. The closest fit to one threefold level has a split-off energy of 1.17 eV. That doesn't count as a value, since levels so far apart may be unrelated, and fit by chance.", "Without the coupling, the conduction edge isn't a threefold level that lies clear of the other bands, so it gets no split-off energy.", "Spins at the valence edge: the band's two branches lie 1.4 meV apart. The edge lies 0.006 Å⁻¹ from Γ, where time reversal makes them meet, and under 1 meV higher than the band there. Near Γ they part by 2αk, with a linear coefficient α of 0.12 eV Å in every direction. The spins point towards the point or away from it, in a radial pattern. Their component along any one axis makes up at most 42% of their squared length, with each direction of k weighted by its splitting squared. But the spin–orbit field that splits the branches keeps less to one axis than the spins do, since they follow it more fully along some axes than along others. The field's share, which is the largest α² over the sum of α² along α's three principal axes, is 35%, and counts as the overall share. Rashba's pattern makes up 0% of the spins' squared length, with the same weights.", "Spins at the conduction edge: the band's two branches lie 1.5 meV apart. The edge lies 0.005 Å⁻¹ from the zone-boundary point k = (1, 0, 0), where time reversal makes them meet, and under 1 meV lower than the band there. Near that point they part by 2αk, with a linear coefficient α of 0.17 eV Å along [0 0 1] and 0.08 across it. The spins point towards the point or away from it, in a radial pattern. Their component along any one axis makes up at most 67% of their squared length, with each direction of k weighted by its splitting squared. Rashba's pattern makes up 0% of the spins' squared length, with the same weights.", "The remaining notes are on the crystal's structure and ground state.", "The crystal lies 9 meV per atom above another structure of this formula, one built by analogy with a form of BaAl₂Te₄, in space group P4/nbm."]}, "run_times": {"this_property": ["r²SCAN single point, 2 runs (7 atoms): 13 s (32 k-points) and 26 s (5×5×5 k-mesh) on 4 vCPUs (Intel Xeon).", "r²SCAN single point with band energies, 2 runs (7 atoms, 96 k-points): 12 s (bands at 6 k-points) and 61 s (bands at 51 k-points) on 4 vCPUs.", "r²SCAN+SOC single point with band energies (7 atoms, 45 k-points, with a search for the band edges over many further k-points): 3.8 min on 16 vCPUs (Intel Xeon).", "Together these used 67 vCPU-minutes."]}}